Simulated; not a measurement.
{"formula": "RbIrPoO6", "space_group": "P312", "property": "refractive index and optical absorption", "method": {"name": "r²SCAN by independent particles, moved to HSE06's gap, without excitons, local fields, phonons or spin–orbit coupling", "program": "dft", "known_error": "We have no test on magnets, and in our tests on 54 other crystals with direct gaps over 1.2 eV, it missed the refractive index measured below the gap by 3% on average."}, "notes": ["In a magnet one shift for all transitions is crude, and those within an ion's own shell, which colour many such crystals, are missing. With Po, spin–orbit coupling could lower the edge by anything from almost nothing to about 1.2 eV, and no value from this spectrum is corrected for that. If p, d or f levels of Ir and Po form a band edge, spin–orbit coupling mixes them, which can brighten a weak or forbidden transition, though not one that parity forbids, and can shrink the spread between polarisations.", "Spin–orbit coupling, which is left out, may change the gap and this spectrum.", "The onsets share the error of HSE06's gap. In our one test on a magnet of a 4d or 5d metal HSE06's gap was about 2 eV wider than the measured one, and in 44 magnetic insulators of 3d metals it missed by 0.7 eV on average.", "The remaining notes are on the crystal's structure and ground state.", "Nearly all the compounds of Po from which the hull is built are copies of like elements' compounds, so a missing competing phase is likelier than usual.", "The ground state's two gaps alone don't show whether spin–orbit coupling has inverted the bands.", "Without spin–orbit coupling, the gap in r²SCAN of a compound of Pb, Bi or Po can be far wider than the real one, as it is in PbTe and Bi₂Te₃.", "With spin–orbit coupling a gap in r²SCAN is usually too narrow, unless the bands are inverted, so it needn't be nearer the real one than the gap without.", "The magnetic orders were compared without spin–orbit coupling, which is strong on Ir, and can change which is lowest.", "r²SCAN can choose the wrong magnetic order, or give one to a crystal that really has none."], "caution": "Some of these results are doubtful; see the notes after them.", "structure": {"cell": {"a": 5.43, "c": 6.289}, "sites": [["Rb", "1a", 0, 0, 0], ["Ir", "1d", "1/3", "2/3", 0.5], ["Po", "1f", "2/3", "1/3", 0.5], ["O", "6l", 0.0286, 0.3889, 0.6745]], "relaxed_in": "r²SCAN", "starting_structure": "a guess, made by putting other elements into another crystal's structure, with its cell estimated from like compounds, by learned potentials and a fit to DFT's volumes"}, "values": {"refractive_index_at_long_wavelengths": 3.28, "electronic_permittivity": 11.5, "refractive_index_at_589_nm": 2.23, "refractive_index_at_589_nm_by_polarisation": {"across c": 1.99, "along c": 2.71}, "birefringence_at_long_wavelengths": 1.764, "birefringence_at_589_nm": 0.714, "abbe_number": null, "onset_of_direct_absorption_at_1_per_μm_eV": 0.91, "onset_above_band_gap_eV": 0.08, "onset_of_direct_absorption_at_10_per_μm_eV": 0.91, "direct_absorption_at_589_nm_per_μm": 34, "efficiency_of_an_ideal_solar_cell_0.5_μm_thick_by_direct_absorption_percent": 26.3}, "ground_state": {"method": "r²SCAN", "program": "dft", "energy_above_hull_meV_per_atom": 36, "magnetic_order": "antiferromagnetic", "kind_of_order_is_decided_in_this_method": false}, "notes_on_the_results": {"notes": ["Every transition is moved up by 0.31 eV, which makes the least direct gap 0.91 eV, as in HSE06. The band gap in HSE06 is 0.83 eV, and without phonons nothing is absorbed between the two.", "The transition across r²SCAN's least direct gap is weak: its Kane energy 2|p|²/m is 0.47 eV, as a mean over polarisations (0.71 across c and 0.00 along c). No transition at that point up to 3.0 eV higher has a mean Kane energy of 1 eV. But absorption is strong just above that gap, so the transition across the least direct gap doesn't describe the edge.", "Some polarisation reaches 1 per μm at 0.91 eV, and at 1.31 eV all of them do, a spread of 0.40 eV. By axis, it is first reached at 0.91 eV across c and 1.31 eV along c.", "Up to 8 eV, the mean ε₂, smoothed by 0.1 eV, has 7 peaks, of which the lowest in energy and the most prominent are 19 at 1.0 eV, 7.8 at 1.8 eV, 2.8 at 4.0 eV and 6.1 at 7.2 eV.", "Light of 589 nm lies above the direct gap, so the index there is the real part of a complex one, which we haven't tested and which can change fast with the wavelength. The mean index doesn't rise from 656 nm to 486, where it is 1.91 and 1.31, so it has no Abbe number.", "The mean indices, the absorption, its onsets and the efficiency are from n and k averaged over the three principal polarisations, whose permittivities are the eigenvalues of the complex tensor. The electronic permittivity is the mean of those eigenvalues in the static limit, and so needn't be the mean index squared. At 589 nm the three polarisations have indices of 1.99, 1.99 and 2.71, and coefficients 4πk/λ of 49, 49 and 3.9 per μm. Where the polarisations differ much, a real film or powder can be far from their mean, depending on its grains' size and orientation. Strong transitions at lower photon energies push at least one polarisation's ε₁ near or below zero there. Local fields and those transitions' lifetimes would move and weaken that resonance, so the values at this wavelength are only rough.", "Sunlight (AM1.5G) offers 52.7 mA/cm² above the band gap of 0.83 eV, of which a film 500 nm thick on a mirror, with no reflection at its front, absorbs 52.1 by direct transitions. With only the radiative loss of a perfect absorber with that gap, a film's efficiency would be 26.3%.", "HSE06 can hold up moments and open a false gap in a compound of a 4d or 5d metal that is really a metal, as many ruthenates and molybdates are.", "The remaining notes are on the crystal's structure and ground state.", "The magnetic order is undecided, since the lowest states are too close to rank with confidence.", "By the formula's charges, its Ir has four 5d electrons, and in an octahedron spin–orbit coupling usually leaves such an ion with no moment (J = 0). So the real crystal may well have no moments on Ir, and no order of them. In our tests K₂OsBr₆ and Ba₂YIrO₆ kept their moments even with the coupling, though both are really non-magnetic (Warzanowski et al., doi:10.1103/PhysRevB.108.125120, 2023; and Hammerath et al., arXiv:1707.06027, 2017)."]}, "run_times": {"this_property": ["HSE06 single point with band energies, 2 runs (18 atoms, 32 k-points, bands at 4 k-points, spin-polarised): 3.3 to 4.2 min each on 16 vCPUs (Intel Xeon).", "PBEsol+U single point, 6 runs (18 atoms, 12 k-points, spin-polarised): 10 to 49 s each on 4 vCPUs (Intel Xeon), summing to 3.3 min.", "PBEsol+U search for the lowest filling of the orbitals (18 atoms, 12 k-points, spin-polarised, light settings): 21 s on 4 vCPUs (Intel Xeon).", "r²SCAN single point with independent-particle optics, 2 runs (18 atoms, 147 k-points, spin-polarised): 34 s (1 k-point for the optics, 35 empty bands) and 15 min (74 empty bands, k·p interpolation between the k-points) on 16 vCPUs (Intel Xeon).", "Together these used 6.4 vCPU-hours."]}}